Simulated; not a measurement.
{"material": "amorphous Ge₂₀P₁₀Se₇₀", "nominal_atomic_percent": {"Ge": 20.0, "P": 10.0, "Se": 70.0}, "how_its_cells_were_made": "A learned potential (a NEP) cooled 6 melts of about 100 atoms (starting temperature 1200 K) at 0.7 K/ps, under 0.3 GPa, and another, PET-MAD, annealed them. VASP, in r²SCAN+rVV10 without spin, then relaxed each glass's atoms and volume at 0 K. The melts were cooled under a load, which was chosen to bring six trial glasses near their measured densities. So fast a quench leaves more disorder than a real glass has, and the composition may really crystallise or unmix.", "cell": "Number 4 of 6. One cell's values scatter about the glass's.", "atoms_in_the_cell": {"Ge": 20, "P": 10, "Se": 70}, "structure": {"method": "A learned potential's quench, last relaxed in r²SCAN+rVV10 by our DFT code.", "cubic_cell_side_angstrom": 14.407, "positions_angstrom": {"Ge": [[7.34, 13.89, 8.57], [4.34, 9.55, 12.64], [0.43, 7.01, 7.68], [2.3, 9.99, 2.81], [11.71, 7.38, 12.86], [1.0, 1.24, 10.28], [5.85, 6.32, 5.14], [5.75, 4.51, 8.19], [9.4, 12.1, 3.09], [8.0, 8.74, 3.85], [10.93, 13.12, 14.38], [13.92, 3.89, 9.8], [3.51, 3.67, 3.69], [4.56, 1.78, 9.0], [11.96, 12.16, 6.09], [5.43, 2.85, 0.77], [13.76, 12.87, 8.46], [1.34, 9.58, 12.23], [10.41, 6.34, 3.42], [9.56, 11.4, 11.73]], "P": [[3.43, 12.64, 1.01], [11.21, 3.02, 3.93], [2.76, 0.39, 1.14], [13.59, 0.9, 0.9], [7.23, 5.14, 14.25], [12.58, 5.47, 5.99], [0.27, 3.41, 2.88], [0.36, 9.7, 5.49], [8.51, 1.42, 5.72], [2.07, 10.14, 9.08]], "Se": [[13.91, 13.81, 10.65], [9.78, 13.59, 10.74], [10.3, 0.98, 4.34], [7.7, 11.57, 13.19], [4.91, 5.07, 0.05], [11.59, 11.33, 12.96], [6.31, 9.93, 4.95], [2.21, 3.98, 1.74], [1.4, 11.68, 1.37], [9.78, 6.72, 1.15], [3.7, 8.38, 1.73], [7.41, 11.51, 8.31], [12.69, 5.89, 3.74], [2.23, 2.15, 5.08], [5.15, 5.79, 11.37], [9.65, 11.94, 5.46], [7.07, 4.59, 6.22], [9.32, 0.39, 7.61], [2.88, 7.79, 12.05], [8.46, 10.17, 2.02], [5.28, 0.04, 7.53], [13.42, 3.18, 0.97], [3.55, 3.6, 7.88], [8.59, 13.56, 14.21], [5.76, 6.63, 9.27], [13.12, 10.88, 4.43], [7.01, 14.25, 4.87], [7.58, 14.35, 10.9], [12.03, 0.72, 13.65], [13.06, 14.24, 6.63], [11.62, 3.23, 9.69], [9.91, 8.01, 5.03], [5.66, 2.86, 3.13], [13.26, 8.47, 6.7], [5.4, 11.02, 9.4], [9.27, 4.24, 3.56], [6.58, 2.87, 9.68], [11.65, 8.53, 10.75], [5.33, 9.44, 0.42], [13.96, 6.96, 13.52], [5.87, 8.27, 6.55], [0.11, 9.78, 10.19], [7.76, 13.84, 2.68], [10.42, 5.1, 10.32], [0.43, 5.12, 6.23], [4.53, 12.41, 3.06], [10.6, 5.24, 12.69], [4.42, 1.0, 14.11], [2.45, 8.26, 7.76], [11.92, 11.36, 8.35], [7.55, 2.82, 14.15], [1.42, 11.89, 7.7], [6.24, 9.61, 11.16], [3.56, 5.76, 4.89], [11.72, 3.33, 6.12], [9.42, 9.27, 10.64], [1.01, 0.29, 14.03], [3.22, 0.44, 10.47], [6.89, 6.77, 3.05], [10.68, 8.69, 0.15], [0.01, 9.19, 14.17], [7.4, 5.96, 12.15], [0.46, 2.99, 11.8], [0.62, 1.26, 3.55], [2.99, 11.44, 4.58], [2.88, 11.4, 12.28], [0.69, 8.43, 3.56], [11.56, 12.62, 2.19], [14.32, 6.24, 9.89], [0.49, 2.34, 8.25]]}}, "density": {"method": "The volume that VASP's r²SCAN+rVV10 gave after the learned potential's quench.", "known_error": "It was about 4% under the measured density in 32 chalcogenide glasses and films.", "g_per_cm3": 4.05}, "thermal_conductivity": {"method": "Calculated by the harmonic theory of Allen and Feldman, in r²SCAN+rVV10 without spin, by our plane-wave PAW DFT code. That relaxed the cell's atoms again at its volume, to 0.003 eV/Å, and found its force constants by perturbation theory, at 300 eV and Γ. They were interpolated to 4×4×4 wavevectors, with the long-ranged forces of the Born charges. A mode's diffusivity sums its couplings to the others by the heat flux, and we gave that sum's delta function a Gaussian's standard deviation of 0.42 meV, which is four spacings of the lower half of the modes. The modes have Bose–Einstein statistics, and the structure is frozen at every temperature. Anharmonicity, the long free paths of sound waves, any electrons' heat and a film's interfaces are left out.", "known_error": "It usually reads low, and it failed its check on changes. For about 35 chalcogenide glasses and films at room temperature, it gave a median of about 0.75 of the measured value, and 0.6 to 1.15 for eight in ten. Most bulk selenides read about 0.7, as did Ge₂Sb₂Te₅, the best-measured film, while one laboratory's films and two Te-rich glasses mostly read high. It followed the changes among bulk Ge–Ga–Se glasses, but among like tellurides it did worse than assuming none. Other temperatures are unchecked, and many such glasses soften or crystallise below 600 K.", "at_300_k_w_per_m_k": 0.149, "along_x_y_and_z_at_300_k_w_per_m_k": [0.147, 0.147, 0.153], "by_temperature_w_per_m_k": {"100 K": 0.133, "150 K": 0.142, "200 K": 0.146, "250 K": 0.148, "300 K": 0.149, "400 K": 0.15, "500 K": 0.151, "600 K": 0.151}}, "dielectric_response": {"method": "Perturbation theory in r²SCAN+rVV10 by our DFT code, on one shifted k-point, with the ions' part from the harmonic modes at Γ. One soft mode can dominate that part in a cell.", "known_error": "These weren't checked against measurements, and defect levels in a quenched cell's gap can inflate them. In 99 chalcogenide cells the electronic constant was a median 6% above that of a method in VASP, and the static one 9%.", "electronic_dielectric_constant": 6.75, "static_dielectric_constant": 8.61, "mean_born_charges_e": {"Ge": 2.39, "P": 1.26, "Se": -0.86}}, "run_times": ["r²SCAN+rVV10 relaxation, perturbation theory with a field and Allen–Feldman sums in our DFT code (100 atoms): 986 s on 16 vCPUs (AMD EPYC)."]}